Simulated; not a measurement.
{"formula": "C7H3AgN2O6", "space_group": "P2_1/c", "property": "orbital make-up of the electronic states", "method": {"name": "r²SCAN+rVV10, with Löwdin's projections of the states", "program": "our DFT code", "known_error": "In our tests on 61 crystals, our DFT code and VASP agreed within 0.05 eV on a centre and 1 point on a share nine times in ten, but another choice of orbitals often changes a share by 10 to 60% of itself, and typically moves a centre by 0.1 eV, or by 0.3 for an early metal's d and 0.7 for a metal's p."}, "notes": ["Our DFT code projects the states on free atoms' orbitals, made orthogonal by Löwdin's method, and our own script averages over energy, so counts and shares are approximate.", "A shell's centre is the mean energy of the middle 80% of its filled states, over all its element's atoms, and its marks are the means around their 10% and 90% points. Its count includes its share of the bonds, so a formally empty shell has one too.", "What a shell has below the lowest energy that is counted, as in the 2s bands of N, O and F, is left out, so its count can be short.", "Energies are from the valence-band top, and states are counted down to −12 eV. A shell may have gaps between its marks, so its centre is a mean and needn't be a level. Weight in a distant band can pull a mark far out, and the centre too.", "The shares of the highest filled and the lowest empty state are means over any states that are degenerate with them. Those within 0.3 eV can differ, since a flatter band nearby can outweigh that state.", "The rest of the states lies in shells that aren't named, such as most elements' outer s, or in no orbital, as between the atoms. Most metals' empty p shells aren't projected on, so their neighbours' counts and shares take in part of that weight.", "The remaining notes are on the crystal's structure and ground state.", "r²SCAN+rVV10 puts Cu's and Ag's filled d levels too high, so such a compound's gap is typically 0.6 to 1.1 eV too narrow, and can close."], "structure": {"cell": {"a": 5.401, "b": 9.082, "c": 16.032, "beta": 94.17}, "sites": [["Ag", "4e", 0.186, 0.0882, 0.4698], ["C", "4e", 0.2201, 0.5117, 0.6753], ["C", "4e", 0.3108, 0.5434, 0.1411], ["C", "4e", 0.3432, 0.6373, 0.2876], ["C", "4e", 0.3251, 0.0622, 0.111], ["C", "4e", 0.3228, 0.5113, 0.7573], ["C", "4e", 0.4531, 0.5613, 0.2247], ["C", "4e", 0.4565, 0.6376, 0.368], ["O", "4e", 0.0821, 0.1061, 0.9189], ["O", "4e", 0.1081, 0.1543, 0.7877], ["O", "4e", 0.0985, 0.5997, 0.1344], ["O", "4e", 0.1263, 0.7339, 0.9156], ["O", "4e", 0.4129, 0.0312, 0.5866], ["O", "4e", 0.4352, 0.7131, 0.5048], ["N", "4e", -0.0057, 0.5972, 0.6549], ["N", "4e", 0.3313, 0.7113, 0.4344], ["H", "4e", 0.1651, 0.6899, 0.2741], ["H", "4e", 0.2423, 0.0598, 0.0477], ["H", "4e", 0.2322, 0.5688, 0.8057]], "relaxed_in": "r²SCAN+rVV10", "starting_structure": "a measured one from the Crystallography Open Database"}, "values": {"filled_shells": {"Ag 4d": {"electrons_per_atom": 9.8, "centre_eV": -1.78, "lower_mark_eV": -3.1, "upper_mark_eV": -0.6}, "C 2p": {"electrons_per_atom": 2.5, "centre_eV": -5.79, "lower_mark_eV": -10.0, "upper_mark_eV": -2.1}, "O 2p": {"electrons_per_atom": 4.5, "centre_eV": -4.26, "lower_mark_eV": -9.0, "upper_mark_eV": -1.7}, "N 2p": {"electrons_per_atom": 1.8, "centre_eV": -8.69, "lower_mark_eV": -9.5, "upper_mark_eV": -7.1}, "H 1s": {"electrons_per_atom": 0.6, "centre_eV": -6.68, "lower_mark_eV": -9.7, "upper_mark_eV": -4.8}}, "shares_within_0.3_eV_of_the_valence_band_top_percent": {"Ag 4d": 60, "O 2p": 32, "C 2p": 2, "the rest": 6}, "shares_within_0.3_eV_of_the_conduction_band_bottom_percent": {"O 2p": 40, "C 2p": 32, "N 2p": 24, "Ag 4d": 1, "the rest": 4}, "shares_of_the_highest_filled_state_percent": {"Ag 4d": 58, "O 2p": 35, "C 2p": 2, "N 2p": 1, "the rest": 5}, "shares_of_the_lowest_empty_state_percent": {"O 2p": 39, "C 2p": 37, "N 2p": 21, "the rest": 3}}, "ground_state": {"method": "r²SCAN+rVV10", "program": "our DFT code", "energy_above_hull_meV_per_atom": 531, "magnetic_order": "none"}, "notes_on_the_results": {"notes": ["The remaining notes are on the crystal's structure and ground state.", "Its volume ends 8% smaller and its cell's b ends 7% shorter than in the measured structure from which it began. The calculation leaves out thermal and zero-point expansion."]}, "run_times": {"this_property": ["Our DFT code, r²SCAN+rVV10 single point with density of states (76 atoms, 45 k-points, 264-point k-mesh for the density of states): 3.0 min on 16 vCPUs (AMD EPYC)."]}}